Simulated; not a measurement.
{"formula": "Cs2InP", "space_group": "Amm2", "property": "band gap", "method": {"name": "HSE06, without phonons or spin–orbit coupling, but for the values that name the coupling", "program": "dft", "known_error": "In our tests on 27 semiconductors to which it gave under 1 eV, HSE06 missed the measured gap by 0.2 eV on average."}, "notes": ["HSE06's band edges were sought on its k-mesh, at points where the ground state's bands lie at or near their edges, and where its own levels pointed to a narrower gap. So a place that symmetry doesn't fix is usually taken from those bands, and is only rough.", "Coordinates of k are in the reciprocal axes of the conventional cell."], "values": {"band_gap_eV": 0.72, "gap_type": "indirect, but nearly direct", "valence_top_at": "zone-boundary point k = (0, 0.5, 0.5)", "conduction_bottom_at": "zone-boundary point k = (0.5, 0.5, 0.5)", "least_direct_gap_eV": 0.74, "least_direct_gap_at": "near k = (0, 0.56, 0.04)", "band_gap_with_spin_orbit_eV": 0.7}, "structure": {"cell": {"a": 4.178, "b": 5.654, "c": 13.748}, "sites": [["Cs", "2a", 0, 0, 0], ["Cs", "2b", 0.5, 0, 0.3097], ["In", "2a", 0, 0, 0.6927], ["P", "2b", 0.5, 0, 0.5789]], "relaxed_in": "r²SCAN+rVV10", "starting_structure": "a calculated one from the Alexandria database"}, "ground_state": {"method": "r²SCAN+rVV10", "program": "dft", "energy_above_hull_meV_per_atom": 75, "band_gap_eV": 0.38, "magnetic_order": "none"}, "notes_on_the_results": {"notes": ["The gap with spin–orbit coupling is HSE06's, less the 0.02 eV that the coupling takes from the gap in r²SCAN on this structure."]}, "run_times": {"this_property": ["HSE06 single point with band energies (4 atoms, 96 k-points, bands at 1 k-point): 23 s on 16 vCPUs (Intel Xeon).", "r²SCAN single point, 2 runs (4 atoms): 10 s (64 k-points) and 15 s (240 k-points) on 4 vCPUs (Intel Xeon).", "r²SCAN single point with band energies, 3 runs (4 atoms, 144 k-points): from 11 s (bands at 10 k-points) to 23 s (bands at 143 k-points) on 4 vCPUs (Intel Xeon), summing to 50 s.", "r²SCAN+SOC single point with band energies (4 atoms, 96 k-points, with a search for the band edges over many further k-points): 11 s on 16 vCPUs (Intel Xeon).", "Together these used 14 vCPU-minutes.", "Of these, the runs added for a study of the band edges with spin–orbit coupling (methods run: r²SCAN, r²SCAN+SOC) used 7.9 vCPU-minutes.", "A calculation may also rest on runs that weren't added for it."]}}